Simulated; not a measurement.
{"fragment": "TaF", "formula": "TaF", "face": "TaSi₂(10-12)", "about": "Part of a network of reactions for the thermal atomic layer deposition of TaSi2 on itself. The slab was cut from the crystal at rev-vdW-DF2's lattice (a = 4.800, c = 6.586 Å), and is 7.6 Å thick, with its lowest 52% of atoms held and Si outermost. In rev-vdW-DF2 it had the lowest surface energy of 24 endings of 6 low-index faces that aren't polar, each in its smallest cell, at chemical potentials midway between those of the film's equilibria with its two neighbouring solids. In rev-vdW-DF2's tests of this slab with Cl, CO and an adatom, a finer k-mesh than the energies' moved an energy of adsorption by up to 0.009 eV (0.6%), a wider cell (where the site was the same) by 0.01 eV (0.7%), and more held layers by 0.06 eV (3.8%), where the percentages are of those energies' mean size.", "method": "Plane-wave PAW DFT. rev-vdW-DF2 made the structures and vibrations, from starts that learned potentials proposed, and r²SCAN+rVV10, optB88-vdW and RPBE are single points on those structures. optB88-vdW is close kin to rev-vdW-DF2, so their agreement shows little, and RPBE has no dispersion, so it binds large fragments too weakly. A star marks what is adsorbed. Each fragment is alone in its cell on a clean face, where a film that grows is crowded and rough. Energies are electronic, with no zero-point energy unless they say so. The slab is Ta27Si60, with its lowest 45 atoms held, in a cell of 1.53 nm² by 22.5 Å, with a dipole correction. Its k-mesh is 2×2 shifted for structures and 3×3 shifted for energies, which are extrapolated from a Gaussian smearing of 0.2 eV. Each energy had a search for lower electronic states. rev-vdW-DF2's also tested for a magnet, and the other methods have spin only where it found one. Free molecules and solids were relaxed in rev-vdW-DF2 too, in cells and meshes of their own, and each method has one cutoff for them and the slab. Atoms count as bonded within 1.22 times the sum of their covalent radii plus 0.1 Å, and hollows of different stacking aren't told apart. Wavenumbers are with the slab held still, so by the reduced mass the stretch of a bond to one of its atoms is too low, by up to about half where that atom is much the lighter.", "search": "The learned potential PET-MAD relaxed 40 starts, which were made by docking it at random sites. It then tried 16 changes to the lowest. Another learned potential relaxed 48 more starts. DFT relaxed 2 of the proposed structures.", "known_errors": ["Against 9 binding energies of H, O and small molecules on Ru, Rh and Ir, derived from measurements, the mean absolute error was 0.33 eV (29% of the mean size) in rev-vdW-DF2, 0.49 (43%) in r²SCAN+rVV10, 0.33 (29%) in optB88-vdW and 0.29 (25%) in RPBE. In rev-vdW-DF2, all of them were too strong. RPBE's error is mostly that of NH₃ and two alkanes, which it binds too weakly or not at all. In rev-vdW-DF2, 7 differences between them of over 0.2 eV (0.61 on average) were 25% off, and 100% had the right sign. So rev-vdW-DF2 missed our pass mark (0.2 eV and 25%, with differences under 50% off and 85% right in sign). Trends between faces are barely tested. No measured case had a halogen, a precursor or a large ligand, or was on Mo or a compound.", "In all 26 whole reactions that were checked against tabulated enthalpies (of metal halides, carbonyls and RuO₄), all four methods put the way from the gaseous precursor to the film too far uphill, by a mean 1.6 to 1.9 eV a molecule (47% to 57% of the mean size). Their spread doesn't show this error, and how it's shared among the steps is unknown.", "A random 75 early fragments were searched again, about three times as hard and from another seed. In rev-vdW-DF2 that found a state over 0.1 eV lower (3% of a mean formation energy) in 6 of them, by at most 0.8 eV. The larger ones among them had had about 50 to 65 starts on PET-MAD, where later ones have 112."], "formation_energy_eV": {"reaction": "Ta(solid) + HF(g) → TaF* + 0.5 H2(g)", "rev-vdW-DF2": -1.62, "r²SCAN+rVV10": -1.83, "optB88-vdW": -1.65, "RPBE": -1.65, "range": "0.21 eV, 12% of their mean size (0.21 eV without RPBE)", "signs": "agree"}, "in_rev-vdW-DF2": {"bonded": "Ta to 5 Si and 2 Ta", "bonds_to_the_slab_Å": {"Ta1–Si(s)": [2.55, 2.6, 2.65, 2.68, 2.74], "Ta1–Ta(s)": [3.16, 3.24]}, "own_bonds_Å": {"Ta1–F2": 1.89}, "bader_charge_e": 0.6, "bader_charges_e": {"Ta1": 1.26, "F2": -0.66}, "work_function_eV": {"clean": 4.94, "with_it": 5.08}, "d_band_centre_of_the_bonded_atoms_when_clean_eV": 0.62, "largest_move_of_a_slab_atom_Å": 0.28, "wavenumbers_cm-1": "72 81 118 139 154 625", "poses_and_their_eV_above_it_on_the_structures_mesh": [["Ta to 5 Si and 2 Ta", 0.0], ["Ta to 3 Si and 3 Ta", 0.22]], "structure_Å": "Ta1 0.00 0.00 0.92; F2 0.18 -0.26 2.78; Si(s) -0.18 0.18 -1.67; Ta(s) 0.59 2.70 -0.77; Ta(s) -2.58 -0.77 -0.73; Si(s) 1.65 -1.40 -0.66; Si(s) 2.31 0.93 0.00; Si(s) -0.76 -2.46 -0.02; Si(s) -1.79 1.62 0.09"}, "run_times": ["a search for a fragment's poses with the learned potential PET-MAD (89 atoms): 149 s on 16 vCPUs (AMD EPYC).", "relaxations with a learned potential, and not DFT (89 atoms): 7 s on one shared H100.", "rev-vdW-DF2 relaxation of a slab, 3 runs (87 to 89 atoms): 36 to 164 s each on 16 vCPUs (AMD EPYC).", "rev-vdW-DF2 single point on a slab, with a search for lower electronic states, 3 runs (87 to 89 atoms): 24 to 279 s each on 16 vCPUs (AMD EPYC).", "r²SCAN+rVV10 single point on a slab, with a search for lower electronic states, 2 runs (87 to 89 atoms): 109 to 157 s each on 16 vCPUs (AMD EPYC).", "optB88-vdW single point on a slab, with a search for lower electronic states, 2 runs (87 to 89 atoms): 45 to 76 s each on 16 vCPUs (AMD EPYC).", "RPBE single point on a slab, with a search for lower electronic states, 2 runs (87 to 89 atoms): 39 to 48 s each on 16 vCPUs (AMD EPYC).", "rev-vdW-DF2 force constants of an adsorbate by finite differences in the DFT code (89 atoms): 175 s on 16 vCPUs (AMD EPYC)."]}